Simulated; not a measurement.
{"formula": "C12H10Dy2O16", "space_group": "P-1", "property": "band gap", "method": {"name": "HSE06, without phonons or spin–orbit coupling", "program": "our DFT code"}, "notes": ["Real 4f levels can lie within the gap, and absorb light below it.", "Coordinates of k are in the reciprocal axes of the conventional cell.", "The remaining notes are on the crystal's structure and ground state.", "Dy is calculated as trivalent, with its 4f electrons held in the core, so their moment and levels are left out. Its PAW file is pslibrary's, regenerated with an added f projector that was set by agreement with VASP."], "values": {"band_gap_eV": 4.7, "gap_type": "indirect, but nearly direct", "valence_top_at": "zone-boundary point k = (0.5, 0, −0.5)", "conduction_bottom_at": "zone-boundary point k = (0, 0.5, 0)", "least_direct_gap_eV": 4.72, "least_direct_gap_at": "zone-boundary point k = (0, 0.5, 0)"}, "structure": {"cell": {"a": 6.016, "b": 8.541, "c": 8.862, "alpha": 110.51, "beta": 111.39, "gamma": 90.85}, "sites": [["Dy", "2i", 0.1937, 0.1473, 0.314], ["H", "2i", 0.0155, 0.1622, 0.6003], ["H", "2i", 0.1723, 0.7747, 0.5361], ["H", "2i", 0.2856, 0.8645, 0.9704], ["H", "2i", 0.2493, 0.5187, 0.171], ["H", "2i", 0.3121, 0.7765, 0.7881], ["C", "2i", 0.1808, 0.2061, 0.9361], ["C", "2i", 0.3519, 0.3555, 0.97], ["C", "2i", 0.3624, 0.5109, 0.0979], ["C", "2i", 0.3874, 0.5356, 0.51], ["C", "2i", 0.4919, 0.3439, 0.8714], ["C", "2i", 0.493, 0.8212, 0.2594], ["O", "2i", 0.0226, 0.8227, 0.5106], ["O", "2i", 0.041, 0.1212, 0.7787], ["O", "2i", 0.1802, 0.173, 0.0627], ["O", "2i", 0.1996, 0.8183, 0.8425], ["O", "2i", 0.1909, 0.4385, 0.4275], ["O", "2i", 0.4159, 0.9357, 0.2031], ["O", "2i", 0.4566, 0.1685, 0.5872], ["O", "2i", 0.4245, 0.6904, 0.609]], "relaxed_in": "r²SCAN+rVV10", "starting_structure": "a measured one from the Crystallography Open Database"}, "ground_state": {"method": "r²SCAN+rVV10", "program": "our DFT code", "energy_above_hull_meV_per_atom": 85, "band_gap_eV": 3.63, "magnetic_order_without_4f_moments": "none"}, "notes_on_the_results": {"on_the_method": {"known_error": "In our tests on crystals other than halides to which it gave 4 to 6 eV, HSE06 missed 14 measured band gaps by 0.4 eV on average, nearly always too narrow, and 28 edges of absorption by as much, either way."}}, "run_times": {"this_property": ["Our DFT code, HSE06 single point with band energies (40 atoms, 18 k-points, bands at 6 k-points): 4.4 min on 16 vCPUs (AMD EPYC)."]}}